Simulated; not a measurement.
{"formula": "Sr2Cu(BO3)2", "space_group": "P2_1/c", "property": "refractive index and optical absorption", "method": {"name": "r²SCAN by independent particles, moved to HSE06's gap, without excitons, local fields, phonons or spin–orbit coupling", "program": "dft", "known_error": "We have no test on magnets, and in our tests on 54 other crystals with direct gaps over 1.2 eV, it missed the refractive index measured below the gap by 3% on average."}, "notes": ["In a magnet one shift for all transitions is crude, and those within an ion's own shell, which colour many such crystals, are missing.", "The onsets share the error of HSE06's gap. In our tests on nine magnetic oxides of copper, HSE06's gap was always wider than the measured one, by 1.4 eV on average.", "Coordinates of k are in the reciprocal axes of the conventional cell.", "The remaining notes are on the crystal's structure and ground state.", "r²SCAN can choose the wrong magnetic order, or give one to a crystal that really has none."], "caution": "The crystal's structure or ground state is in some doubt; see the notes after the results.", "structure": {"cell": {"a": 5.729, "b": 8.821, "c": 6.011, "beta": 116.66}, "sites": [["Sr", "4e", 0.3287, 0.1048, 0.6614], ["Cu", "2a", 0, 0, 0], ["B", "4e", 0.1971, 0.7481, 0.3395], ["O", "4e", 0.0353, 0.1865, 0.1853], ["O", "4e", 0.2059, 0.5941, 0.8186], ["O", "4e", 0.4114, 0.6631, 0.3844]], "relaxed_in": "r²SCAN", "starting_structure": "a measured one from the Crystallography Open Database"}, "values": {"refractive_index_at_long_wavelengths": 1.73, "electronic_permittivity": 2.99, "refractive_index_at_589_nm": 1.75, "refractive_index_at_589_nm_by_polarisation": {"at 27° from c": 1.72, "at 54° from a": 1.74, "along b": 1.8}, "birefringence_at_long_wavelengths": 0.073, "birefringence_at_589_nm": 0.083, "abbe_number": 43, "onset_of_direct_absorption_at_1_per_μm_eV": 4.46, "onset_above_band_gap_eV": 0.7, "onset_of_direct_absorption_at_10_per_μm_eV": 4.59, "direct_absorption_at_589_nm_per_μm": 0, "efficiency_of_an_ideal_solar_cell_0.5_μm_thick_by_direct_absorption_percent": 0.0}, "ground_state": {"method": "r²SCAN", "program": "dft", "energy_above_hull_meV_per_atom": 0, "magnetic_order": "ferromagnetic", "kind_of_order_is_decided_in_this_method": false}, "notes_on_the_results": {"notes": ["Every transition is moved up by 2.01 eV, which makes the least direct gap 4.32 eV, as in HSE06. The band gap in HSE06 is 3.76 eV, and without a phonon or the flip of a spin nothing is absorbed between the two.", "The transition across r²SCAN's least direct gap, at the zone-boundary point k = (0.5, 0, 0), is forbidden or nearly so: its Kane energy 2|p|²/m is under 0.01 eV. No transition at that point up to 3.0 eV higher has a mean Kane energy of 1 eV.", "Some polarisation reaches 1 per μm at 4.40 eV, and at 4.52 eV all of them do, a spread of 0.12 eV.", "Up to 11 eV, the mean ε₂, smoothed, has a peak of 1.3 at 5.7 eV.", "The remaining notes are on the crystal's structure and ground state.", "The magnetic order is undecided, since the lowest states are too close to rank with confidence.", "The gap depends on the order: in r²SCAN and on the same k-points, another state, with opposed spins and no net moment, has a gap that is 0.13 eV wider.", "Without a U, the gap in r²SCAN of a compound with moments on an open d shell can be several times too narrow."]}, "run_times": {"this_property": ["HSE06 single point (22 atoms, 32 k-points, spin-polarised): 2.1 min on 16 vCPUs (Intel Xeon).", "r²SCAN single point with independent-particle optics, 2 runs (22 atoms, 144 k-points, spin-polarised): 51 s (1 k-point for the optics, 51 empty bands) and 13 min (81 empty bands) on 16 vCPUs.", "Together these used 4.1 vCPU-hours."]}}